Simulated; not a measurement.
{"formula": "AsPO5", "space_group": "C2/c", "property": "infrared spectrum", "method": {"name": "r²SCAN, from the harmonic vibrations at Γ and the Born charges", "program": "dft", "known_error": "In our tests of r²SCAN on 200 measured infrared and Raman lines of 41 crystals, half of the frequencies were within 1.6% and nine in ten within 7%, soft ones worst, but no intensity was compared with a measurement."}, "notes": ["By symmetry, the optical modes are 8Ag + 10Bg, seen in Raman spectra alone; and 10Au + 11Bu, seen in infrared spectra alone.", "Only a few kinds of bond are examined in naming a mode's motion, so it may also stretch others.", "The lines are at their harmonic, transverse frequencies. Stability away from Γ wasn't calculated. Intensities are areas, averaged over directions and for a mole of the formula as it's written. A relative one has the largest as 100, and is null where symmetry forbids the line. Brackets give the direction of the field that is absorbed. Only the main shares of the kinetic energy are given.", "The remaining notes are on the crystal's structure and ground state.", "The gap in r²SCAN is typically 20 to 30% too narrow, by our tests."], "structure": {"cell": {"a": 6.379, "b": 7.843, "c": 6.536, "beta": 114.58}, "sites": [["As", "4a", 0, 0, 0], ["P", "4e", 0, 0.3256, 0.25], ["O", "4e", 0, 0.9145, 0.25], ["O", "8f", 0.1001, 0.2118, 0.1201], ["O", "8f", 0.1912, 0.439, 0.4137]], "relaxed_in": "r²SCAN", "starting_structure": "a calculated one from the Alexandria database"}, "values": {"infrared_active_lines": 21, "strongest_line_cm-1": 1045, "its_intensity_km_per_mol": 1474, "total_intensity_km_per_mol": 6282, "highest_polar_longitudinal_frequency_cm-1": 1203, "lines": [{"frequency_cm-1": 95, "symmetry": "Bg", "relative_intensity": null, "raman_active": true, "kinetic_energy": "O 91%", "motion": "turns PO₄ groups"}, {"frequency_cm-1": 175, "symmetry": "Bu (⊥ b)", "relative_intensity": 0, "raman_active": false, "kinetic_energy": "O 53%, As 44%"}, {"frequency_cm-1": 186, "symmetry": "Ag", "relative_intensity": null, "raman_active": true, "kinetic_energy": "O 88%"}, {"frequency_cm-1": 187, "symmetry": "Bg", "relative_intensity": null, "raman_active": true, "kinetic_energy": "O 85%"}, {"frequency_cm-1": 188, "symmetry": "Au (∥ b)", "relative_intensity": 1, "raman_active": false, "kinetic_energy": "O 57%, As 42%"}, {"frequency_cm-1": 269, "symmetry": "Au (∥ b)", "relative_intensity": 17, "raman_active": false, "kinetic_energy": "O 53%, As 47%"}, {"frequency_cm-1": 275, "symmetry": "Bu (⊥ b)", "relative_intensity": 2, "raman_active": false, "kinetic_energy": "O 57%, As 38%"}, {"frequency_cm-1": 283, "symmetry": "Bu (⊥ b)", "relative_intensity": 23, "raman_active": false, "kinetic_energy": "O 49%, As 44%"}, {"frequency_cm-1": 313, "symmetry": "Bu (⊥ b)", "relative_intensity": 44, "raman_active": false, "kinetic_energy": "As 52%, O 37%"}, {"frequency_cm-1": 321, "symmetry": "Bg", "relative_intensity": null, "raman_active": true, "kinetic_energy": "O 66%, P 34%", "motion": "shifts PO₄ groups"}, {"frequency_cm-1": 338, "symmetry": "Ag", "relative_intensity": null, "raman_active": true, "kinetic_energy": "O 86%"}, {"frequency_cm-1": 343, "symmetry": "Au (∥ b)", "relative_intensity": 4, "raman_active": false, "kinetic_energy": "O 63%, As 33%"}, {"frequency_cm-1": 346, "symmetry": "Bg", "relative_intensity": null, "raman_active": true, "kinetic_energy": "O 98%"}, {"frequency_cm-1": 352, "symmetry": "Bu (⊥ b)", "relative_intensity": 6, "raman_active": false, "kinetic_energy": "O 92%"}, {"frequency_cm-1": 381, "symmetry": "Bu (⊥ b)", "relative_intensity": 10, "raman_active": false, "kinetic_energy": "O 83%", "motion": "turns PO₄ groups"}, {"frequency_cm-1": 388, "symmetry": "Ag", "relative_intensity": null, "raman_active": true, "kinetic_energy": "O 96%", "motion": "bends PO₄ groups"}, {"frequency_cm-1": 400, "symmetry": "Bg", "relative_intensity": null, "raman_active": true, "kinetic_energy": "O 91%"}, {"frequency_cm-1": 400, "symmetry": "Au (∥ b)", "relative_intensity": 10, "raman_active": false, "kinetic_energy": "As 47%, O 47%"}, {"frequency_cm-1": 448, "symmetry": "Au (∥ b)", "relative_intensity": 5, "raman_active": false, "kinetic_energy": "O 75%, As 20%", "motion": "bends PO₄ groups"}, {"frequency_cm-1": 472, "symmetry": "Ag", "relative_intensity": null, "raman_active": true, "kinetic_energy": "O 100%"}, {"frequency_cm-1": 532, "symmetry": "Au (∥ b)", "relative_intensity": 17, "raman_active": false, "kinetic_energy": "O 53%, As 44%", "motion": "stretches As–O"}, {"frequency_cm-1": 539, "symmetry": "Bu (⊥ b)", "relative_intensity": 5, "raman_active": false, "kinetic_energy": "O 57%, P 36%", "motion": "bends PO₄ groups"}, {"frequency_cm-1": 549, "symmetry": "Ag", "relative_intensity": null, "raman_active": true, "kinetic_energy": "O 88%", "motion": "bends PO₄ groups"}, {"frequency_cm-1": 576, "symmetry": "Bg", "relative_intensity": null, "raman_active": true, "kinetic_energy": "O 69%, P 31%", "motion": "bends PO₄ groups"}, {"frequency_cm-1": 588, "symmetry": "Au (∥ b)", "relative_intensity": 2, "raman_active": false, "kinetic_energy": "O 95%", "motion": "bends PO₄ groups"}, {"frequency_cm-1": 595, "symmetry": "Au (∥ b)", "relative_intensity": 1, "raman_active": false, "kinetic_energy": "O 57%, P 22%, As 21%", "motion": "bends PO₄ groups"}, {"frequency_cm-1": 595, "symmetry": "Ag", "relative_intensity": null, "raman_active": true, "kinetic_energy": "O 82%, P 18%", "motion": "bends PO₄ groups"}, {"frequency_cm-1": 637, "symmetry": "Bg", "relative_intensity": null, "raman_active": true, "kinetic_energy": "O 82%, P 18%", "motion": "bends PO₄ groups"}, {"frequency_cm-1": 657, "symmetry": "Bu (⊥ b)", "relative_intensity": 6, "raman_active": false, "kinetic_energy": "O 68%, P 20%", "motion": "bends PO₄ groups"}, {"frequency_cm-1": 747, "symmetry": "Bg", "relative_intensity": null, "raman_active": true, "kinetic_energy": "O 89%", "motion": "stretches As–O"}, {"frequency_cm-1": 820, "symmetry": "Bu (⊥ b)", "relative_intensity": 49, "raman_active": false, "kinetic_energy": "O 90%", "motion": "stretches As–O"}, {"frequency_cm-1": 995, "symmetry": "Ag", "relative_intensity": null, "raman_active": true, "kinetic_energy": "O 62%, P 38%", "motion": "stretches P–O antisymmetrically"}, {"frequency_cm-1": 996, "symmetry": "Bg", "relative_intensity": null, "raman_active": true, "kinetic_energy": "O 60%, P 40%", "motion": "stretches P–O antisymmetrically"}, {"frequency_cm-1": 1012, "symmetry": "Au (∥ b)", "relative_intensity": 43, "raman_active": false, "kinetic_energy": "O 83%, P 16%", "motion": "stretches P–O"}, {"frequency_cm-1": 1020, "symmetry": "Bu (⊥ b)", "relative_intensity": 37, "raman_active": false, "kinetic_energy": "O 64%, P 36%", "motion": "stretches P–O antisymmetrically"}, {"frequency_cm-1": 1044, "symmetry": "Ag", "relative_intensity": null, "raman_active": true, "kinetic_energy": "O 98%", "motion": "stretches P–O symmetrically"}, {"frequency_cm-1": 1045, "symmetry": "Bu (⊥ b)", "relative_intensity": 100, "raman_active": false, "kinetic_energy": "O 63%, P 36%", "motion": "stretches P–O antisymmetrically"}, {"frequency_cm-1": 1057, "symmetry": "Au (∥ b)", "relative_intensity": 42, "raman_active": false, "kinetic_energy": "O 74%, P 25%", "motion": "stretches P–O"}, {"frequency_cm-1": 1116, "symmetry": "Bg", "relative_intensity": null, "raman_active": true, "kinetic_energy": "O 69%, P 31%", "motion": "stretches P–O antisymmetrically"}]}, "ground_state": {"method": "r²SCAN", "program": "dft", "energy_above_hull_meV_per_atom": 14, "magnetic_order": "none"}, "notes_on_the_results": {"notes": ["The Born charges, as means over directions and each element's atoms, are 5.01 for As, 3.91 for P and −1.78 for O. A line's dipole needn't follow from the mean Born charges, since their principal values run from 3.86 to 5.82 for As and from −3.51 to −1.07 for O.", "The remaining notes are on the crystal's structure and ground state.", "The crystal lies 14 meV per atom above another structure of this formula, a measured one (COD 9012344) in space group P2_12_12_1."]}, "run_times": {"this_property": ["r²SCAN DFPT Γ-point phonons, permittivity and Born charges with their ground state (14 atoms, 84 k-points, further k-points of its own for the field's response): 43 s on 16 vCPUs (Intel Xeon)."]}}